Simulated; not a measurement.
{"material": "amorphous SiO₂/largely crystalline HfO₂ with an oxide layer of 75% Po and 25% In", "family": "dipole layers between amorphous silica and largely crystalline hafnia", "design": {"dopant": "Po", "codopant": "In", "share": 25}, "added_cations_1e14_per_cm2": {"In": 1.81, "Po": 5.44}, "method": "Learned potentials made this structure. NEP89 quenched the two films, and PET-MAD relaxed them, and then, with every mass set to 25 u, melted the middle of the stack at 5000 K, held it at 3200 K for 4.5 ps, cooled it to 1400 K in 9 ps and then to 100 K, and relaxed it. r²SCAN at 500 eV (PAW, Γ point, dipole correction) then relaxed it for up to 12 steps, towards 0.12 eV/Å. Atoms tagged 0 stayed where the potentials put them, and those tagged 2 moved as one body. The undoped stacks' and crystalline oxides' values were calculated beforehand in the DFT code, with the same PAW files. A threshold shift is the vacuum step of a blank, which is the same stack with a layer of HfO₂, less this stack's.", "check_against_measurements": "This method missed its check: for six elements, differences between mean shifts were 0.32 V off, where 0.25 was allowed and predicting no change gives 0.44. That supports a large change's direction, and not its size. The other quantities are unchecked. No measured shift was compared for In. No measured shift was compared for Po.", "limits": "There is no silicon channel, gate metal or fixed charge, and the layer was put at the interface by hand. The potentials have no explicit long-range electrostatics. PET-MAD's energies favour large dipoles more than r²SCAN's do, so it probably exaggerates differences between layers. The slab's free faces can set its gap. The melt's height is fixed by an assumed volume for each oxide, which the added thickness mostly repeats.", "note": "This is one small glass. Its step scatters from glass to glass by 0.6 to 1.2 V, depending on the layer, so only the mean of many is a prediction. A state's shares are as the DFT code divides it among the atoms, and another division would give other shares.", "zero_of_the_shifts": "The blank only adds HfO₂ to HfO₂, which should shift nothing, yet its vacuum step lies 0.26 ± 0.05 V from that of the stack with no layer, for an unknown cause. So the zero of these shifts is unsure by about that much, and those from the blank were mostly more negative than the measured ones.", "threshold_shift_of_all_cells_V": {"mean": -0.716, "standard_error": 0.068, "cells": 125, "mean_from_the_stack_with_no_layer": -0.455}, "r2SCAN": {"vacuum_step_hafnia_less_silica_eV": -0.358, "slab_gap_eV": 3.098, "highest_filled_state_shares": {"Si": 0.01, "O": 0.93, "Hf": 0.01, "Po": 0.03, "In": 0.01}, "lowest_empty_state_shares": {"Si": 0.06, "O": 0.54, "Hf": 0.0, "Po": 0.02, "In": 0.38}, "threshold_shift_V": -1.946, "largest_force_left_eV_per_angstrom": 0.278, "dopants": {"In": {"effective_coordination_number": 4.61, "oxygen_bond_angstrom": 2.09, "share_of_its_oxygens_on_Si": 0.5, "share_of_its_oxygens_on_Hf": 0.4}, "Po": {"effective_coordination_number": 3.7, "oxygen_bond_angstrom": 2.081, "share_of_its_oxygens_on_Si": 0.36, "share_of_its_oxygens_on_Hf": 0.55}}, "Si_O_Si_bridges": 41, "oxygens_on_one_Si": 14, "O_O_bonds": 0}, "structure_from_the_learned_potentials": {"cell_angstrom": [10.5, 10.5, 30.0], "elements": "Si O Si Si Si O O Si O O Si O O O O O Si O Si O O O O Si O Si Si O O O O Si O O O Si Si Si O O O Si Si Si Si O Si O O O O O O Si O O Si O O O O O O O O O Si O O Si O O Hf Hf O O O O Hf O Hf O O O O O O O Hf O O O O Hf Hf O O O Hf Hf O O Hf Hf O O O Hf O O O O O O O Hf Hf O Hf O O O O O O O O Hf O Hf O Hf Hf O O Hf O Hf O Hf O Hf Hf O O O O O Po O O O In Po O Po O Po O O O Po O In O O Po", "tags": "00010100000110000111010101100011010000111011011010101100001101001110101121222121112211121121222212212221221122112221221111221112121121122122111111111111111111111111111", "positions_angstrom": [[4.517, 4.554, 6.384], [3.075, 4.313, 7.077], [4.161, 9.939, 6.401], [6.038, 8.194, 11.576], [8.043, 7.101, 6.466], [4.084, 0.41, 10.471], [4.951, 3.144, 5.727], [3.866, 0.668, 8.882], [1.1, 3.578, 8.744], [8.564, 9.489, 8.832], [5.426, 1.963, 6.744], [8.639, 10.176, 11.414], [4.506, 8.213, 14.522], [9.339, 2.092, 8.472], [1.422, 2.11, 6.636], [8.844, 5.83, 5.87], [1.598, 0.598, 7.217], [3.309, 9.865, 12.876], [3.44, 9.656, 11.303], [7.329, 8.067, 10.622], [9.036, 8.365, 6.528], [3.768, 4.391, 10.61], [6.899, 2.22, 7.31], [1.213, 5.954, 13.152], [2.257, 0.732, 8.696], [1.089, 7.892, 10.849], [8.669, 8.959, 10.34], [7.51, 6.721, 7.964], [4.508, 1.939, 8.098], [8.569, 0.456, 6.575], [5.451, 5.744, 14.967], [3.395, 9.418, 14.442], [5.689, 4.797, 7.491], [0.442, 4.573, 17.041], [2.621, 10.382, 6.182], [6.006, 6.187, 8.263], [9.541, 4.578, 6.586], [8.461, 1.982, 7.091], [1.759, 6.804, 9.86], [2.131, 8.692, 15.146], [10.041, 8.137, 10.486], [9.264, 9.726, 7.365], [3.092, 3.902, 11.99], [5.709, 7.13, 14.27], [1.624, 3.633, 7.191], [1.993, 9.249, 10.724], [0.424, 1.812, 14.505], [5.227, 0.574, 5.929], [0.504, 0.194, 14.284], [0.638, 4.596, 6.326], [1.755, 3.057, 11.687], [5.017, 7.252, 7.542], [7.028, 8.012, 14.776], [7.398, 0.289, 12.255], [9.304, 4.631, 8.219], [4.519, 5.859, 5.393], [5.155, 7.275, 5.916], [0.322, 10.137, 7.41], [3.235, 1.12, 17.72], [6.204, 9.642, 12.314], [6.736, 7.377, 5.532], [5.899, 6.984, 12.632], [4.384, 8.617, 5.494], [4.37, 9.854, 8.04], [1.198, 7.404, 12.399], [9.776, 3.382, 10.681], [0.206, 3.438, 12.02], [8.979, 3.137, 6.069], [4.471, 8.346, 10.956], [10.008, 3.449, 9.104], [7.106, 4.026, 13.236], [5.321, 2.67, 15.404], [3.774, 2.943, 23.087], [2.055, 6.875, 20.406], [9.017, 1.532, 22.602], [3.776, 1.57, 24.561], [2.027, 4.06, 22.785], [8.884, 0.015, 18.906], [0.275, 2.946, 23.082], [7.384, 2.68, 20.809], [5.584, 1.446, 20.433], [5.462, 2.951, 19.107], [5.522, 1.532, 22.601], [3.772, 6.83, 24.532], [3.715, 0.191, 20.197], [8.89, 7.966, 18.973], [0.251, 7.981, 20.835], [2.029, 9.317, 22.773], [5.487, 6.775, 20.461], [9.964, 2.258, 15.682], [7.274, 4.391, 24.606], [0.297, 10.158, 17.096], [3.771, 4.388, 24.607], [0.278, 8.2, 23.053], [5.522, 5.538, 24.171], [9.023, 4.058, 22.79], [7.478, 2.655, 17.185], [3.78, 9.626, 24.591], [9.027, 0.276, 24.179], [0.129, 9.064, 18.88], [5.522, 4.058, 22.795], [0.276, 4.391, 24.6], [7.277, 8.197, 23.057], [3.67, 3.891, 19.002], [0.274, 6.83, 24.525], [5.52, 6.785, 22.579], [2.001, 5.573, 18.788], [8.951, 6.507, 20.401], [5.532, 9.315, 22.776], [2.027, 6.79, 22.575], [1.946, 2.376, 14.745], [8.19, 9.95, 16.446], [7.272, 1.572, 24.563], [0.279, 9.628, 24.591], [0.276, 1.572, 24.552], [9.096, 1.341, 20.498], [3.778, 8.198, 23.055], [7.272, 6.831, 24.534], [7.385, 3.871, 18.907], [3.771, 7.88, 21.02], [0.477, 7.559, 17.114], [5.645, 8.075, 18.914], [9.018, 6.787, 22.576], [7.281, 9.627, 24.596], [9.314, 2.632, 18.926], [3.401, 3.873, 17.035], [8.987, 5.171, 18.859], [2.026, 5.538, 24.164], [0.291, 5.494, 20.619], [7.272, 2.944, 23.088], [0.522, 0.188, 20.131], [7.28, 9.271, 19.375], [9.024, 5.538, 24.166], [2.088, 8.452, 19.053], [7.29, 7.971, 20.976], [5.529, 0.276, 24.18], [2.03, 1.534, 22.6], [3.481, 2.151, 15.974], [9.027, 9.315, 22.774], [2.03, 0.276, 24.177], [7.25, 0.178, 20.82], [2.001, 1.482, 20.529], [0.272, 4.204, 19.053], [0.243, 2.622, 21.037], [0.111, 4.989, 12.468], [1.902, 2.909, 19.147], [4.316, 3.058, 12.675], [3.94, 0.164, 15.287], [6.734, 4.081, 15.704], [2.679, 5.257, 12.848], [10.235, 2.402, 13.127], [5.839, 0.185, 18.696], [3.669, 6.358, 10.152], [6.636, 9.994, 15.24], [7.051, 5.476, 20.35], [1.762, 5.968, 16.607], [3.778, 2.634, 20.964], [0.114, 8.998, 15.424], [6.332, 4.932, 17.534], [0.836, 6.211, 14.676], [7.794, 0.45, 13.826], [3.921, 9.777, 18.367], [6.827, 1.589, 11.529], [9.087, 1.298, 17.167], [4.008, 5.469, 20.181], [5.657, 6.15, 9.813], [6.107, 3.528, 11.683]]}, "structure_after_r2SCAN": {"cell_angstrom": [10.5, 10.5, 30.0], "elements": "Si O Si Si Si O O Si O O Si O O O O O Si O Si O O O O Si O Si Si O O O O Si O O O Si Si Si O O O Si Si Si Si O Si O O O O O O Si O O Si O O O O O O O O O Si O O Si O O Hf Hf O O O O Hf O Hf O O O O O O O Hf O O O O Hf Hf O O O Hf Hf O O Hf Hf O O O Hf O O O O O O O Hf Hf O Hf O O O O O O O O Hf O Hf O Hf Hf O O Hf O Hf O Hf O Hf Hf O O O O O Po O O O In Po O Po O Po O O O Po O In O O Po", "tags": "00010100000110000111010101100011010000111011011010101100001101001110101121222121112211121121222212212221221122112221221111221112121121122122111111111111111111111111111", "positions_angstrom": [[4.517, 4.554, 6.384], [3.075, 4.313, 7.077], [4.161, 9.939, 6.401], [6.13, 8.443, 11.796], [8.043, 7.101, 6.466], [4.104, 0.475, 10.474], [4.951, 3.144, 5.727], [3.866, 0.668, 8.882], [1.1, 3.578, 8.744], [8.564, 9.489, 8.832], [5.426, 1.963, 6.744], [8.559, 10.494, 11.296], [4.398, 8.369, 14.443], [9.339, 2.092, 8.472], [1.422, 2.11, 6.636], [8.844, 5.83, 5.87], [1.598, 0.598, 7.217], [3.278, 10.156, 12.957], [3.475, 9.799, 11.423], [7.339, 8.25, 10.743], [9.036, 8.365, 6.528], [3.973, 5.302, 11.809], [6.899, 2.22, 7.31], [0.912, 6.19, 13.505], [2.257, 0.732, 8.696], [1.101, 7.982, 10.984], [8.671, 9.142, 10.398], [7.51, 6.721, 7.964], [4.508, 1.939, 8.098], [8.569, 0.456, 6.575], [5.6, 6.169, 15.28], [3.421, 9.656, 14.521], [5.689, 4.797, 7.491], [0.484, 4.765, 17.265], [2.621, 10.382, 6.182], [6.006, 6.187, 8.263], [9.541, 4.578, 6.586], [8.461, 1.982, 7.091], [1.754, 6.909, 9.956], [2.15, 8.98, 15.272], [10.058, 8.361, 10.672], [9.264, 9.726, 7.365], [3.032, 4.351, 12.728], [5.775, 7.531, 14.514], [1.624, 3.633, 7.191], [2.064, 9.302, 10.837], [0.465, 1.975, 14.534], [5.227, 0.574, 5.929], [0.473, 0.364, 14.335], [0.638, 4.596, 6.326], [1.884, 3.689, 11.784], [5.017, 7.252, 7.542], [6.892, 8.593, 15.127], [7.416, 0.59, 12.292], [9.304, 4.631, 8.219], [4.519, 5.859, 5.393], [5.155, 7.275, 5.916], [0.322, 10.137, 7.41], [3.386, 1.313, 17.802], [6.225, 9.948, 12.389], [6.736, 7.377, 5.532], [6.187, 7.296, 12.912], [4.384, 8.617, 5.494], [4.37, 9.854, 8.04], [1.244, 7.456, 12.519], [9.883, 3.537, 10.698], [0.269, 3.731, 12.063], [8.979, 3.137, 6.069], [4.548, 8.483, 11.182], [10.008, 3.449, 9.104], [7.08, 4.139, 13.725], [5.559, 2.718, 15.766], [4.031, 3.283, 23.29], [2.32, 7.211, 20.552], [9.274, 1.872, 22.805], [4.033, 1.911, 24.764], [2.284, 4.401, 22.988], [9.131, 0.323, 19.092], [0.532, 3.286, 23.285], [7.634, 3.011, 20.998], [5.786, 1.704, 20.676], [5.678, 3.142, 19.323], [5.779, 1.872, 22.804], [4.029, 7.17, 24.735], [3.911, 0.535, 20.366], [9.125, 8.288, 19.176], [0.494, 8.336, 20.999], [2.286, 9.658, 22.976], [5.703, 7.107, 20.663], [9.907, 2.48, 15.61], [7.531, 4.731, 24.809], [0.476, 10.518, 17.258], [4.028, 4.728, 24.81], [0.534, 8.541, 23.256], [5.779, 5.879, 24.374], [9.28, 4.398, 22.993], [7.771, 3.166, 17.453], [4.037, 9.967, 24.794], [9.284, 0.616, 24.382], [0.351, 9.426, 19.097], [5.779, 4.399, 22.998], [0.533, 4.731, 24.803], [7.534, 8.537, 23.26], [4.082, 4.311, 18.949], [0.53, 7.171, 24.728], [5.777, 7.126, 22.782], [2.187, 5.987, 18.813], [9.204, 6.864, 20.628], [5.788, 9.655, 22.979], [2.283, 7.13, 22.778], [1.99, 2.47, 14.887], [8.274, 10.475, 16.608], [7.528, 1.913, 24.766], [0.535, 9.968, 24.794], [0.533, 1.912, 24.755], [9.373, 1.629, 20.704], [4.035, 8.538, 23.258], [7.528, 7.171, 24.737], [7.572, 4.196, 19.259], [4.011, 8.227, 21.202], [0.612, 7.902, 17.358], [5.889, 8.374, 19.11], [9.275, 7.127, 22.779], [7.538, 9.968, 24.8], [9.605, 2.911, 19.136], [3.549, 4.116, 17.03], [9.21, 5.442, 19.174], [2.283, 5.879, 24.367], [0.6, 5.863, 20.81], [7.528, 3.285, 23.291], [0.78, 0.582, 20.324], [7.51, 9.596, 19.566], [9.281, 5.879, 24.369], [2.338, 8.837, 19.219], [7.529, 8.297, 21.17], [5.786, 0.617, 24.383], [2.287, 1.874, 22.803], [3.575, 2.337, 16.099], [9.284, 9.656, 22.977], [2.287, 0.617, 24.38], [7.518, 0.498, 21.022], [2.291, 1.908, 20.729], [0.542, 4.491, 19.339], [0.518, 3.023, 21.199], [-0.074, 5.206, 12.658], [2.293, 3.342, 19.332], [4.201, 3.312, 13.25], [4.11, 0.355, 15.347], [6.711, 4.404, 16.089], [2.272, 5.307, 13.817], [10.444, 2.56, 13.082], [6.042, 0.468, 18.916], [3.708, 6.602, 10.307], [6.761, 10.638, 15.379], [7.261, 5.802, 20.586], [1.682, 6.222, 16.736], [4.058, 2.94, 21.215], [0.165, 9.286, 15.659], [6.09, 5.139, 17.966], [0.373, 6.719, 14.91], [7.96, 0.675, 13.82], [4.137, 10.046, 18.586], [6.747, 1.935, 11.736], [9.348, 1.715, 17.359], [4.193, 5.839, 20.272], [5.591, 6.09, 9.797], [5.976, 3.816, 12.213]]}, "run_times": ["melt and quench of 2 cells with the learned potential PET-MAD, 64 runs (167 atoms): 2,156 to 4,934 s each on 4 vCPUs (AMD EPYC, Intel Xeon).", "r²SCAN relaxation, 125 runs (167 atoms): 555 to 2,486 s each on 16 vCPUs (AMD EPYC, Intel Xeon).", "HSE06 single point, 4 runs (167 atoms): 668 to 1,699 s each on 16 vCPUs (AMD EPYC, Intel Xeon)."]}